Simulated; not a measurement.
{"formula": "ScPd6Zn3", "space_group": "P2_1/m", "property": "relaxed structure and formation energy", "method": {"name": "r²SCAN", "program": "dft", "known_error": "On alloys and other crystals with few anions or none in our tests, it missed measured formation enthalpies by 0.05 eV per atom and volumes by 1.5% on average. Its competing phases and elements may have used any of our builds. Put on one zero, their energies agreed within 0.13 meV per atom in nine of ten, but about one magnetic run in fifty ended in another state."}, "notes": ["A learned potential took the relaxation's first steps, and DFT finished it. No distortion of lower symmetry was looked for, except any that an order of spins or orbitals brings, so the crystal may be unstable against one.", "The hull is built from a list of measured and predicted phases of these elements, in the same method. Most of those were relaxed by a learned potential and then loosely by DFT, which in a few left the potential's cell as it was.", "In our tests the cohesive energies of 22 transition metals missed by 0.4 eV per atom on average, and a compound carries its elements' errors in proportion.", "The states at the Fermi level are averaged over about 0.1 eV.", "A label such as Pd1 counts that element's sites, in the structure's order.", "The formation energy is relative to hcp Sc (ferromagnetic in r²SCAN, unlike the real metal; the moments lower that metal by about 40 meV per Sc atom), fcc Pd (ferromagnetic in r²SCAN, unlike the real metal; the moments lower that metal by about 10 meV per Pd atom) and hcp Zn.", "Our list of phases has no other structure of this formula, so none was compared."], "values": {"formation_energy_eV_per_atom": -0.659, "energy_above_hull_meV_per_atom": 45, "cohesive_energy_eV_per_atom": 3.96, "band_gap_eV": 0.0, "states_at_fermi_level_per_eV_per_atom": 0.26, "unenhanced_sommerfeld_coefficient_mJ_per_K2_per_mol_of_atoms": 0.62, "density_g_per_cm3": 9.87, "volume_Å3_per_atom": 14.79, "magnetic_order": "none", "dimensions_of_bonding": 3, "is_polar": false, "nearest_neighbours_Å": {"Pd–Zn": 2.55, "Sc–Pd": 2.68}, "neighbours": {"Sc": "10 Pd at 2.68 to 3.00 Å and 2 Sc at 3.23 Å", "Pd1 and Pd4": "4 Zn at 2.60 to 2.77 Å, 5 Pd at 2.76 to 2.98 Å and 3 Sc at 2.82 to 3.00 Å", "Pd2": "5 Zn at 2.55 to 2.65 Å, 1 Sc at 2.71 Å and 6 Pd (2 at 2.80, 2 at 2.91 and 2 at 2.98 Å)", "Pd3": "7 Zn at 2.62 to 2.73 Å and 5 Pd (1 at 2.82, 2 at 2.85 and 2 at 2.91 Å)", "Pd5": "2 Sc at 2.69 Å, 8 Pd at 2.71 to 2.84 Å and 2 Zn at 2.84 Å [cuboctahedron]", "Pd6": "4 Zn (1 at 2.56, 2 at 2.64 and 1 at 2.69 Å), 1 Sc at 2.68 Å and 7 Pd at 2.71 to 2.90 Å [cuboctahedron]", "Zn1": "10 Pd at 2.64 to 2.84 Å and 2 Zn at 2.96 Å [cuboctahedron]", "Zn2 and Zn3": "8 Pd at 2.55 to 2.67 Å and 4 Zn at 2.95 to 2.96 Å [distorted cuboctahedron]"}, "shortest_distances_of_other_pairs_Å": {"Sc–Zn": 3.52}, "lowest_mixture_of_other_formulas": [{"formula": "PdZn", "space_group": "P4/mmm", "share_of_atoms": 0.6, "formation_energy_eV_per_atom": -0.596, "structure_is_from": "the Materials Project"}, {"formula": "ScPd3", "space_group": "Pm-3m", "share_of_atoms": 0.4, "formation_energy_eV_per_atom": -0.867, "structure_is_from": "the Materials Project"}], "energy_above_that_mixture_meV_per_atom": 45}, "structure": {"cell": {"a": 8.125, "b": 4.092, "c": 8.972, "beta": 97.3}, "sites": [["Sc", "2e", 0.0617, 0.25, 0.3796], ["Pd", "2e", 0.1675, 0.25, 0.7128], ["Pd", "2e", 0.3766, 0.25, 0.3087], ["Pd", "2e", 0.5392, 0.25, 0.8997], ["Pd", "2e", 0.7342, 0.25, 0.4835], ["Pd", "2e", 0.8477, 0.25, 0.787], ["Pd", "2e", 0.9338, 0.25, 0.0886], ["Zn", "2e", 0.2479, 0.25, 0.0221], ["Zn", "2e", 0.4504, 0.25, 0.6043], ["Zn", "2e", 0.6513, 0.25, 0.1876]], "relaxed_in": "r²SCAN", "before_relaxation": {"source": "a calculated one from the Alexandria database", "space_group": "P2_1/m", "cell": {"a": 8.231, "b": 4.126, "c": 9.055, "beta": 97.17}, "sites": [["Sc", "2e", 0.062, 0.25, 0.3802], ["Pd", "2e", 0.1655, 0.25, 0.711], ["Pd", "2e", 0.3754, 0.25, 0.3084], ["Pd", "2e", 0.5402, 0.25, 0.8997], ["Pd", "2e", 0.7357, 0.25, 0.4843], ["Pd", "2e", 0.848, 0.25, 0.7871], ["Pd", "2e", 0.9351, 0.25, 0.0894], ["Zn", "2e", 0.2474, 0.25, 0.0209], ["Zn", "2e", 0.4502, 0.25, 0.6042], ["Zn", "2e", 0.6518, 0.25, 0.1878]]}}, "notes_on_the_results": {"notes": ["No lower state came from starting with parallel spins.", "Its electrons could fill whole bands, but these overlap the next by at least 1.28 eV."]}, "run_times": {"relaxation_and_ground_state": ["The learned potential PET-MAD, first guess at the structure, which DFT may not use (20 atoms): 15 s on 4 vCPUs (AMD EPYC).", "r²SCAN single point (20 atoms, 36 k-points, spin-polarised): 57 s on 4 vCPUs (Intel Xeon).", "r²SCAN single point, 4 runs (20 atoms): from 15 s (120 k-points, light settings) to 39 s (320 k-points) on 16 vCPUs (Intel Xeon), summing to 1.8 min.", "r²SCAN relaxation, 2 runs (20 atoms, 4 steps): 33 s (140 k-points) and 83 s (320 k-points) on 16 vCPUs (Intel Xeon).", "r²SCAN single point with band energies (20 atoms, 150 k-points, bands at 222 k-points): 66 s on 16 vCPUs (Intel Xeon).", "Together these used 82 vCPU-minutes."]}}